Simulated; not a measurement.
{"material": "amorphous Al₀.₉Y₀.₁O₀.₉₁N₀.₃₉ on 4H-SiC", "family": "amorphous insulators on GaN and silicon carbide", "design": {"channel": "4H-SiC", "host": "Al", "guest": "Y", "share": 0.1, "nitrogen": 0.3}, "what": "one periodic stack of amorphous Al₀.₉Y₀.₁O₀.₉₁N₀.₃₉ and 4H-SiC(0001), with two interfaces", "formula": "Al46Y5C120H24N23O54Si120", "method": "Quenched from the melt with the learned potential PET-MAD, and partly relaxed in r²SCAN with the channel's inner planes held. The barriers use this stack's line-up, HSE06 edges for the channel, and dielectric-dependent PBE0 edges for the vibrating glass. The channel is two mirrored halves, whose backs are capped with hydrogen and face each other across a gap.", "check_against_measurements": {"summary": "Barriers for holes were compared with 18 photoemission values from three groups, mostly of simple oxides on GaN. A change of insulator within one group's values was 0.63 eV off, against 1.03 eV for predicting no change, but among the metal oxides alone it was hardly better than predicting no change. Barriers for electrons failed the same check (1.6 eV off, no better than no change), and oxynitrides, the interface's own dipole and the other properties are unchecked.", "properties": {"barrier for holes": {"bar": "missed, with an error in a change of 0.63 eV, where 0.5 was allowed and predicting no change gives 1.03", "least_change_taken_as_resolved": "0.65 eV"}}, "failed": {"barrier for electrons": "an error in a change of 1.63 eV, against a bar of 0.50 and 1.60 for predicting no change"}}, "known_limit": "Against 12 measured cases on GaN and SiC, ten of this method's conduction edges were within about 0.8 eV, as often high as low. MgO's was about 3 eV too low, and that of an oxide of Al and Ti 1.5 eV too high. So a change in the barrier for electrons between insulators was no better than predicting none.", "caveats": ["By our own rule, a cell is partly crystallised if its cations' strongest Bragg peak is over half a perfect crystal's. Glassy ones have 0.15 to 0.4 of it, and some lie between.", "The hybrid's gaps of these glasses can miss those of real films by about 2 eV either way. Silica's is 9.9 eV against a measured 8.9 (Afanas'ev and Stesmans, 2000), and MgO's barriers on GaN are 2.3 eV for holes and 0.1 for electrons, against a measured 1.2 and 2.8 (Supardan and colleagues, 2019)."], "against_photoemission": "This very pair wasn't compared. In the check's Al₂O₃ on 4H-SiC, the insulator's conduction edge over the channel's valence edge is 0.82 eV below one group's measured value, and the barrier for holes is 0.71 eV above one group's measured value. Nitrogen moves the valence edge, and this design may miss by another amount.", "quench_ps": 13.8, "partly_crystallised": false, "strongest_bragg_peak_of_the_cations": 0.275, "barriers_ev": {"electrons": 0.326, "holes": 1.786}, "r2scan_gap_at_one_k_point_ev": 2.545, "largest_force_left_ev_angstrom": 0.099, "structure_from_learned_potential": {"lattice_angstrom": [[9.228, 5.328, 0.0], [-9.228, 5.328, 0.0], [0.0, 0.0, 44.903]], "sites_fractional": [["Si", 0.0026, 0.5099, 0.6126], ["Si", 0.1709, 0.8405, 0.6089], ["Si", 0.0033, 0.0023, 0.6093], ["Si", 0.1686, 0.3399, 0.6098], ["Si", 0.3392, 0.6756, 0.6136], ["Si", 0.3339, 0.1732, 0.6074], ["Si", 0.4981, 0.4997, 0.6095], ["Si", 0.6691, 0.8396, 0.6115], ["Si", 0.5029, 0.0047, 0.6099], ["Si", 0.6717, 0.3397, 0.6125], ["Si", 0.8321, 0.6666, 0.6124], ["Si", 0.8408, 0.173, 0.6093], ["C", 0.1723, 0.673, 0.5975], ["C", 0.3364, 0.006, 0.5956], ["C", 0.167, 0.1721, 0.5953], ["C", 0.3347, 0.5063, 0.5974], ["C", 0.5019, 0.8377, 0.597], ["C", 0.5036, 0.3369, 0.5957], ["C", 0.6662, 0.6693, 0.5976], ["C", 0.8364, 0.0028, 0.5964], ["C", 0.6707, 0.1712, 0.5974], ["C", 0.8353, 0.5031, 0.5968], ["C", 0.0005, 0.8346, 0.5967], ["C", 0.0045, 0.3426, 0.5965], ["Si", 0.1676, 0.6673, 0.5549], ["Si", 0.3338, 0.0006, 0.5537], ["Si", 0.1664, 0.1677, 0.5536], ["Si", 0.3333, 0.5016, 0.5546], ["Si", 0.4998, 0.8336, 0.5547], ["Si", 0.5014, 0.3344, 0.5539], ["Si", 0.6667, 0.6669, 0.5549], ["Si", 0.8335, 0.0, 0.5542], ["Si", 0.6675, 0.1678, 0.5547], ["Si", 0.8336, 0.5002, 0.5549], ["Si", 0.9994, 0.8326, 0.5543], ["Si", 0.0008, 0.3356, 0.5544], ["C", 0.1667, 0.5, 0.5403], ["C", 0.3333, 0.8333, 0.5403], ["C", 0.1667, 1.0, 0.5403], ["C", 0.3333, 0.3333, 0.5403], ["C", 0.5, 0.6667, 0.5403], ["C", 0.5, 0.1667, 0.5403], ["C", 0.6667, 0.5, 0.5403], ["C", 0.8333, 0.8333, 0.5403], ["C", 0.6667, 1.0, 0.5403], ["C", 0.8333, 0.3333, 0.5403], ["C", 0.0, 0.6667, 0.5403], ["C", 0.0, 0.1667, 0.5403], ["Si", 0.1667, 0.5, 0.4982], ["Si", 0.3333, 0.8333, 0.4982], ["Si", 0.1667, 1.0, 0.4982], ["Si", 0.3333, 0.3333, 0.4982], ["Si", 0.5, 0.6667, 0.4982], ["Si", 0.5, 0.1667, 0.4982], ["Si", 0.6667, 0.5, 0.4982], ["Si", 0.8333, 0.8333, 0.4982], ["Si", 0.6667, 1.0, 0.4982], ["Si", 0.8333, 0.3333, 0.4982], ["Si", 0.0, 0.6667, 0.4982], ["Si", 0.0, 0.1667, 0.4982], ["C", 0.1667, 0.6667, 0.4841], ["C", 0.3333, 0.0, 0.4841], ["C", 0.1667, 0.1667, 0.4841], ["C", 0.3333, 0.5, 0.4841], ["C", 0.5, 0.8333, 0.4841], ["C", 0.5, 0.3333, 0.4841], ["C", 0.6667, 0.6667, 0.4841], ["C", 0.8333, 0.0, 0.4841], ["C", 0.6667, 0.1667, 0.4841], ["C", 0.8333, 0.5, 0.4841], ["C", 0.0, 0.8333, 0.4841], ["C", 0.0, 0.3333, 0.4841], ["Si", 0.1667, 0.6667, 0.4421], ["Si", 0.3333, 0.0, 0.4421], ["Si", 0.1667, 0.1667, 0.4421], ["Si", 0.3333, 0.5, 0.4421], ["Si", 0.5, 0.8333, 0.4421], ["Si", 0.5, 0.3333, 0.4421], ["Si", 0.6667, 0.6667, 0.4421], ["Si", 0.8333, 0.0, 0.4421], ["Si", 0.6667, 0.1667, 0.4421], ["Si", 0.8333, 0.5, 0.4421], ["Si", 0.0, 0.8333, 0.4421], ["Si", 0.0, 0.3333, 0.4421], ["C", 1.0, 0.5, 0.4282], ["C", 0.1667, 0.8333, 0.4282], ["C", 0.0, 0.0, 0.4282], ["C", 0.1667, 0.3333, 0.4282], ["C", 0.3333, 0.6667, 0.4282], ["C", 0.3333, 0.1667, 0.4282], ["C", 0.5, 0.5, 0.4282], ["C", 0.6667, 0.8333, 0.4282], ["C", 0.5, 1.0, 0.4282], ["C", 0.6667, 0.3333, 0.4282], ["C", 0.8333, 0.6667, 0.4282], ["C", 0.8333, 0.1667, 0.4282], ["Si", 1.0, 0.5, 0.386], ["Si", 0.1667, 0.8333, 0.386], ["Si", 0.0, 0.0, 0.386], ["Si", 0.1667, 0.3333, 0.386], ["Si", 0.3333, 0.6667, 0.386], ["Si", 0.3333, 0.1667, 0.386], ["Si", 0.5, 0.5, 0.386], ["Si", 0.6667, 0.8333, 0.386], ["Si", 0.5, 1.0, 0.386], ["Si", 0.6667, 0.3333, 0.386], ["Si", 0.8333, 0.6667, 0.386], ["Si", 0.8333, 0.1667, 0.386], ["C", 0.1667, 0.6667, 0.372], ["C", 0.3333, 0.0, 0.372], ["C", 0.1667, 0.1667, 0.372], ["C", 0.3333, 0.5, 0.372], ["C", 0.5, 0.8333, 0.372], ["C", 0.5, 0.3333, 0.372], ["C", 0.6667, 0.6667, 0.372], ["C", 0.8333, 0.0, 0.372], ["C", 0.6667, 0.1667, 0.372], ["C", 0.8333, 0.5, 0.372], ["C", 0.0, 0.8333, 0.372], ["C", 0.0, 0.3333, 0.372], ["H", 0.1667, 0.6667, 0.3481], ["H", 0.3333, 0.0, 0.3481], ["H", 0.1667, 0.1667, 0.3481], ["H", 0.3333, 0.5, 0.3481], ["H", 0.5, 0.8333, 0.3481], ["H", 0.5, 0.3333, 0.3481], ["H", 0.6667, 0.6667, 0.3481], ["H", 0.8333, 0.0, 0.3481], ["H", 0.6667, 0.1667, 0.3481], ["H", 0.8333, 0.5, 0.3481], ["H", 0.0, 0.8333, 0.3481], ["H", 0.0, 0.3333, 0.3481], ["Si", 0.9963, 0.5026, 0.0002], ["Si", 0.1642, 0.8312, 0.0015], ["Si", 0.0061, 0.0024, 0.9994], ["Si", 0.1648, 0.3378, 0.0009], ["Si", 0.3361, 0.6707, 0.0026], ["Si", 0.3339, 0.1669, 0.9996], ["Si", 0.497, 0.4943, 0.9974], ["Si", 0.6656, 0.8332, 0.9973], ["Si", 0.4992, 0.0012, 0.0002], ["Si", 0.669, 0.3333, 0.0004], ["Si", 0.8312, 0.6695, 0.9997], ["Si", 0.8343, 0.1668, 0.9997], ["C", 0.1661, 0.6664, 0.0145], ["C", 0.331, 1.0, 0.0139], ["C", 0.1689, 0.1714, 0.0133], ["C", 0.3342, 0.5012, 0.0137], ["C", 0.5018, 0.8357, 0.0145], ["C", 0.5, 0.3316, 0.0134], ["C", 0.6624, 0.6646, 0.0124], ["C", 0.8363, 0.9997, 0.0124], ["C", 0.667, 0.1656, 0.0142], ["C", 0.8325, 0.5033, 0.0143], ["C", 0.9996, 0.8345, 0.0146], ["C", 0.9987, 0.3359, 0.0143], ["Si", 0.1662, 0.6664, 0.0566], ["Si", 0.3331, 0.0003, 0.0561], ["Si", 0.1669, 0.1675, 0.0559], ["Si", 0.334, 0.5002, 0.0561], ["Si", 0.501, 0.834, 0.0562], ["Si", 0.5001, 0.3332, 0.0557], ["Si", 0.6655, 0.6661, 0.0551], ["Si", 0.8337, 0.9995, 0.0552], ["Si", 0.6668, 0.1663, 0.056], ["Si", 0.8332, 0.5007, 0.0561], ["Si", 0.9995, 0.8336, 0.0563], ["Si", 0.9995, 0.3337, 0.0562], ["C", 0.1667, 0.5, 0.07], ["C", 0.3333, 0.8333, 0.07], ["C", 0.1667, 1.0, 0.07], ["C", 0.3333, 0.3333, 0.07], ["C", 0.5, 0.6667, 0.07], ["C", 0.5, 0.1667, 0.07], ["C", 0.6667, 0.5, 0.07], ["C", 0.8333, 0.8333, 0.07], ["C", 0.6667, 1.0, 0.07], ["C", 0.8333, 0.3333, 0.07], ["C", 0.0, 0.6667, 0.07], ["C", 0.0, 0.1667, 0.07], ["Si", 0.1667, 0.5, 0.1121], ["Si", 0.3333, 0.8333, 0.1121], ["Si", 0.1667, 1.0, 0.1121], ["Si", 0.3333, 0.3333, 0.1121], ["Si", 0.5, 0.6667, 0.1121], ["Si", 0.5, 0.1667, 0.1121], ["Si", 0.6667, 0.5, 0.1121], ["Si", 0.8333, 0.8333, 0.1121], ["Si", 0.6667, 1.0, 0.1121], ["Si", 0.8333, 0.3333, 0.1121], ["Si", 0.0, 0.6667, 0.1121], ["Si", 0.0, 0.1667, 0.1121], ["C", 0.1667, 0.6667, 0.1262], ["C", 0.3333, 0.0, 0.1262], ["C", 0.1667, 0.1667, 0.1262], ["C", 0.3333, 0.5, 0.1262], ["C", 0.5, 0.8333, 0.1262], ["C", 0.5, 0.3333, 0.1262], ["C", 0.6667, 0.6667, 0.1262], ["C", 0.8333, 0.0, 0.1262], ["C", 0.6667, 0.1667, 0.1262], ["C", 0.8333, 0.5, 0.1262], ["C", 0.0, 0.8333, 0.1262], ["C", 0.0, 0.3333, 0.1262], ["Si", 0.1667, 0.6667, 0.1682], ["Si", 0.3333, 0.0, 0.1682], ["Si", 0.1667, 0.1667, 0.1682], ["Si", 0.3333, 0.5, 0.1682], ["Si", 0.5, 0.8333, 0.1682], ["Si", 0.5, 0.3333, 0.1682], ["Si", 0.6667, 0.6667, 0.1682], ["Si", 0.8333, 0.0, 0.1682], ["Si", 0.6667, 0.1667, 0.1682], ["Si", 0.8333, 0.5, 0.1682], ["Si", 0.0, 0.8333, 0.1682], ["Si", 0.0, 0.3333, 0.1682], ["C", 1.0, 0.5, 0.1821], ["C", 0.1667, 0.8333, 0.1821], ["C", 0.0, 0.0, 0.1821], ["C", 0.1667, 0.3333, 0.1821], ["C", 0.3333, 0.6667, 0.1821], ["C", 0.3333, 0.1667, 0.1821], ["C", 0.5, 0.5, 0.1821], ["C", 0.6667, 0.8333, 0.1821], ["C", 0.5, 1.0, 0.1821], ["C", 0.6667, 0.3333, 0.1821], ["C", 0.8333, 0.6667, 0.1821], ["C", 0.8333, 0.1667, 0.1821], ["Si", 1.0, 0.5, 0.2243], ["Si", 0.1667, 0.8333, 0.2243], ["Si", 0.0, 0.0, 0.2243], ["Si", 0.1667, 0.3333, 0.2243], ["Si", 0.3333, 0.6667, 0.2243], ["Si", 0.3333, 0.1667, 0.2243], ["Si", 0.5, 0.5, 0.2243], ["Si", 0.6667, 0.8333, 0.2243], ["Si", 0.5, 1.0, 0.2243], ["Si", 0.6667, 0.3333, 0.2243], ["Si", 0.8333, 0.6667, 0.2243], ["Si", 0.8333, 0.1667, 0.2243], ["C", 0.1667, 0.6667, 0.2383], ["C", 0.3333, 0.0, 0.2383], ["C", 0.1667, 0.1667, 0.2383], ["C", 0.3333, 0.5, 0.2383], ["C", 0.5, 0.8333, 0.2383], ["C", 0.5, 0.3333, 0.2383], ["C", 0.6667, 0.6667, 0.2383], ["C", 0.8333, 0.0, 0.2383], ["C", 0.6667, 0.1667, 0.2383], ["C", 0.8333, 0.5, 0.2383], ["C", 0.0, 0.8333, 0.2383], ["C", 0.0, 0.3333, 0.2383], ["H", 0.1667, 0.6667, 0.2622], ["H", 0.3333, 0.0, 0.2622], ["H", 0.1667, 0.1667, 0.2622], ["H", 0.3333, 0.5, 0.2622], ["H", 0.5, 0.8333, 0.2622], ["H", 0.5, 0.3333, 0.2622], ["H", 0.6667, 0.6667, 0.2622], ["H", 0.8333, 0.0, 0.2622], ["H", 0.6667, 0.1667, 0.2622], ["H", 0.8333, 0.5, 0.2622], ["H", 0.0, 0.8333, 0.2622], ["H", 0.0, 0.3333, 0.2622], ["Al", 0.6651, 0.416, 0.8244], ["O", 0.2963, 0.365, 0.7602], ["O", 0.4927, 0.8445, 0.7049], ["Al", 0.1197, 0.8811, 0.8819], ["O", 0.5074, 0.6703, 0.7529], ["O", 0.664, 0.8492, 0.6475], ["N", 0.017, 0.3831, 0.7952], ["O", 0.4883, 0.0106, 0.6468], ["O", 0.7151, 0.9404, 0.8924], ["Al", 0.4839, 0.1743, 0.6631], ["O", 0.5456, 0.3085, 0.9133], ["O", 0.1744, 0.3349, 0.8551], ["Al", 0.0063, 0.3247, 0.8356], ["Al", 0.319, 0.8571, 0.8284], ["Al", 0.5312, 0.7357, 0.6729], ["Al", 0.8357, 0.3652, 0.7912], ["O", 0.9033, 0.5674, 0.9097], ["N", 0.8287, 0.6571, 0.6501], ["O", 0.6356, 0.1694, 0.712], ["Al", 0.2313, 0.514, 0.8717], ["Al", 0.6446, 0.089, 0.8364], ["Al", 0.2475, 0.1775, 0.766], ["Al", 0.6332, 0.0142, 0.726], ["N", 0.9496, 0.7326, 0.8596], ["N", 0.8382, 0.158, 0.8448], ["O", 0.6832, 0.3322, 0.9646], ["Al", 0.3484, 0.8669, 0.6745], ["O", 0.0263, 0.8453, 0.9183], ["O", 0.1738, 0.8526, 0.6464], ["O", 0.4733, 0.4604, 0.9618], ["O", 0.8054, 0.7398, 0.7612], ["N", 0.6453, 0.2287, 0.8078], ["N", 0.0112, 0.5282, 0.6509], ["Al", 0.4951, 0.8419, 0.9487], ["N", 0.5436, 0.4481, 0.8006], ["O", 0.1746, 0.054, 0.8625], ["N", 0.3502, 0.6876, 0.6533], ["Al", 0.4064, 0.9505, 0.8919], ["O", 0.2608, 0.8462, 0.8658], ["Al", 0.1726, 0.0099, 0.6754], ["O", 0.5533, 0.1007, 0.8719], ["N", 0.813, 0.2803, 0.9051], ["O", 0.0213, 0.0172, 0.646], ["O", 0.4848, 0.9861, 0.9641], ["O", 0.2759, 0.2836, 0.9126], ["O", 0.5943, 0.4969, 0.7447], ["O", 0.0686, 0.0886, 0.7529], ["Al", 0.3533, 0.4042, 0.7986], ["O", 0.2458, 0.6506, 0.7547], ["Al", 0.1852, 0.5639, 0.791], ["Al", 0.6525, 0.5224, 0.667], ["N", 0.0503, 0.4475, 0.7074], ["Al", 0.5715, 0.762, 0.8905], ["N", 0.3484, 0.0297, 0.6906], ["Y", 0.8438, 0.8993, 0.9286], ["N", 0.6837, 0.7525, 0.8137], ["O", 0.2865, 0.9885, 0.9114], ["Y", 0.112, 0.292, 0.7258], ["Al", 0.0122, 0.16, 0.6647], ["O", 0.1628, 0.3611, 0.9636], ["O", 0.0228, 0.8507, 0.6912], ["N", 0.5048, 0.9, 0.8239], ["Al", 0.1088, 0.6169, 0.7267], ["Al", 0.8183, 0.3169, 0.9461], ["O", 0.3265, 0.457, 0.7007], ["O", 0.6894, 0.6861, 0.8972], ["Al", 0.8364, 0.1271, 0.8858], ["O", 0.034, 0.0076, 0.9628], ["Y", 0.8736, 0.9828, 0.7844], ["Al", 0.4901, 0.5411, 0.7224], ["Al", 0.0098, 0.6217, 0.8359], ["Al", 0.1686, 0.5534, 0.6736], ["Al", 0.8618, 0.7661, 0.8262], ["N", 0.4226, 0.1759, 0.7575], ["N", 0.1527, 0.4729, 0.9107], ["O", 0.1914, 0.7202, 0.6938], ["O", 0.1734, 0.6986, 0.8129], ["O", 0.1512, 0.8227, 0.9642], ["N", 0.9979, 0.5118, 0.9608], ["Al", 0.1739, 0.5315, 0.9489], ["Al", 0.6477, 0.278, 0.8893], ["O", 0.87, 0.182, 0.6453], ["O", 0.3331, 0.6763, 0.9646], ["N", 0.6593, 0.3364, 0.6511], ["N", 0.6546, 0.8367, 0.9597], ["O", 0.3246, 0.1549, 0.962], ["Al", 0.476, 0.0725, 0.7852], ["Al", 0.6252, 0.6368, 0.7778], ["O", 0.7633, 0.408, 0.7595], ["O", 0.4801, 0.3156, 0.693], ["N", 0.0519, 0.4979, 0.8572], ["O", 0.4275, 0.6481, 0.8644], ["Al", 0.5073, 0.7277, 0.8264], ["N", 0.9975, 0.135, 0.904], ["Al", 0.1597, 0.1935, 0.88], ["O", 0.3312, 0.1777, 0.6446], ["Al", 0.1205, 0.2887, 0.9267], ["O", 0.4839, 0.4788, 0.6467], ["O", 0.6971, 0.4321, 0.8636], ["O", 0.1706, 0.3334, 0.6477], ["Al", 0.7938, 0.6081, 0.8843], ["O", 0.3429, 0.5647, 0.8079], ["O", 0.0054, 0.673, 0.7436], ["Al", 0.0089, 0.7073, 0.6658], ["Al", 0.1789, 0.0423, 0.8225], ["Al", 0.4266, 0.3159, 0.9366], ["O", 0.5003, 0.9567, 0.7575], ["Y", 0.8418, 0.3114, 0.6817], ["Al", 0.575, 0.3579, 0.7671], ["O", 0.7538, 0.9656, 0.7403], ["N", 0.004, 0.9233, 0.8091], ["O", 0.9173, 0.1483, 0.6974], ["O", 0.1724, 0.1742, 0.6887], ["Al", 0.4601, 0.1654, 0.7178], ["Al", 0.9755, 0.4562, 0.8951], ["Al", 0.4271, 0.7735, 0.7448], ["Y", 0.8362, 0.8385, 0.7143], ["Al", 0.8638, 0.6083, 0.7667], ["O", 0.8436, 0.6847, 0.9633], ["Al", 0.3323, 0.3356, 0.6724], ["Al", 0.979, 0.675, 0.9431], ["N", 0.854, 0.5546, 0.8086], ["Al", 0.1826, 0.9825, 0.9432], ["O", 0.2486, 0.2137, 0.8059], ["O", 0.4526, 0.8257, 0.9101], ["O", 0.8465, 0.1847, 0.9635], ["O", 0.3205, 0.0049, 0.8102], ["N", 0.6244, 0.6542, 0.6939]]}, "structure_after_r2scan": {"lattice_angstrom": [[9.228, 5.328, 0.0], [-9.228, 5.328, 0.0], [0.0, 0.0, 44.903]], "sites_fractional": [["Si", 0.0007, 0.5062, 0.6124], ["Si", 0.1689, 0.8373, 0.6086], ["Si", 0.0017, 0.9992, 0.609], ["Si", 0.1669, 0.3358, 0.6098], ["Si", 0.3374, 0.6724, 0.6133], ["Si", 0.3324, 0.1701, 0.6073], ["Si", 0.4964, 0.4966, 0.6095], ["Si", 0.6671, 0.8366, 0.6114], ["Si", 0.5012, 0.0017, 0.6097], ["Si", 0.6701, 0.3366, 0.6124], ["Si", 0.8308, 0.6636, 0.6122], ["Si", 0.8392, 0.1696, 0.6093], ["C", 0.1706, 0.6702, 0.5972], ["C", 0.3348, 0.0033, 0.5955], ["C", 0.1658, 0.169, 0.5952], ["C", 0.3331, 0.5032, 0.5974], ["C", 0.5005, 0.8353, 0.5968], ["C", 0.502, 0.3344, 0.5956], ["C", 0.6647, 0.6668, 0.5976], ["C", 0.8347, 0.9999, 0.5963], ["C", 0.6693, 0.1684, 0.5974], ["C", 0.8337, 0.5004, 0.5965], ["C", 0.9992, 0.8321, 0.5965], ["C", 0.003, 0.3393, 0.5965], ["Si", 0.1675, 0.6668, 0.5548], ["Si", 0.3336, 0.0002, 0.5537], ["Si", 0.1662, 0.1672, 0.5536], ["Si", 0.333, 0.5011, 0.5546], ["Si", 0.4995, 0.8331, 0.5546], ["Si", 0.5012, 0.3339, 0.554], ["Si", 0.6664, 0.6664, 0.5549], ["Si", 0.8332, 0.9994, 0.5543], ["Si", 0.6673, 0.1674, 0.5547], ["Si", 0.8332, 0.4996, 0.5548], ["Si", 0.9991, 0.8322, 0.5543], ["Si", 0.0007, 0.3351, 0.5544], ["C", 0.1667, 0.5, 0.5403], ["C", 0.3333, 0.8333, 0.5403], ["C", 0.1667, 1.0, 0.5403], ["C", 0.3333, 0.3333, 0.5403], ["C", 0.5, 0.6667, 0.5403], ["C", 0.5, 0.1667, 0.5403], ["C", 0.6667, 0.5, 0.5403], ["C", 0.8333, 0.8333, 0.5403], ["C", 0.6667, 1.0, 0.5403], ["C", 0.8333, 0.3333, 0.5403], ["C", 0.0, 0.6667, 0.5403], ["C", 0.0, 0.1667, 0.5403], ["Si", 0.1667, 0.5, 0.4982], ["Si", 0.3333, 0.8333, 0.4982], ["Si", 0.1667, 1.0, 0.4982], ["Si", 0.3333, 0.3333, 0.4982], ["Si", 0.5, 0.6667, 0.4982], ["Si", 0.5, 0.1667, 0.4982], ["Si", 0.6667, 0.5, 0.4982], ["Si", 0.8333, 0.8333, 0.4982], ["Si", 0.6667, 1.0, 0.4982], ["Si", 0.8333, 0.3333, 0.4982], ["Si", 0.0, 0.6667, 0.4982], ["Si", 0.0, 0.1667, 0.4982], ["C", 0.1667, 0.6667, 0.4841], ["C", 0.3333, 0.0, 0.4841], ["C", 0.1667, 0.1667, 0.4841], ["C", 0.3333, 0.5, 0.4841], ["C", 0.5, 0.8333, 0.4841], ["C", 0.5, 0.3333, 0.4841], ["C", 0.6667, 0.6667, 0.4841], ["C", 0.8333, 0.0, 0.4841], ["C", 0.6667, 0.1667, 0.4841], ["C", 0.8333, 0.5, 0.4841], ["C", 0.0, 0.8333, 0.4841], ["C", 0.0, 0.3333, 0.4841], ["Si", 0.1667, 0.6667, 0.4421], ["Si", 0.3333, 0.0, 0.4421], ["Si", 0.1667, 0.1667, 0.4421], ["Si", 0.3333, 0.5, 0.4421], ["Si", 0.5, 0.8333, 0.4421], ["Si", 0.5, 0.3333, 0.4421], ["Si", 0.6667, 0.6667, 0.4421], ["Si", 0.8333, 0.0, 0.4421], ["Si", 0.6667, 0.1667, 0.4421], ["Si", 0.8333, 0.5, 0.4421], ["Si", 0.0, 0.8333, 0.4421], ["Si", 0.0, 0.3333, 0.4421], ["C", 1.0, 0.5, 0.4282], ["C", 0.1667, 0.8333, 0.4282], ["C", 0.0, 0.0, 0.4282], ["C", 0.1667, 0.3333, 0.4282], ["C", 0.3333, 0.6667, 0.4282], ["C", 0.3333, 0.1667, 0.4282], ["C", 0.5, 0.5, 0.4282], ["C", 0.6667, 0.8333, 0.4282], ["C", 0.5, 1.0, 0.4282], ["C", 0.6667, 0.3333, 0.4282], ["C", 0.8333, 0.6667, 0.4282], ["C", 0.8333, 0.1667, 0.4282], ["Si", 1.0, 0.5, 0.386], ["Si", 0.1667, 0.8333, 0.386], ["Si", 0.0, 0.0, 0.386], ["Si", 0.1667, 0.3333, 0.386], ["Si", 0.3333, 0.6667, 0.386], ["Si", 0.3333, 0.1667, 0.386], ["Si", 0.5, 0.5, 0.386], ["Si", 0.6667, 0.8333, 0.386], ["Si", 0.5, 1.0, 0.386], ["Si", 0.6667, 0.3333, 0.386], ["Si", 0.8333, 0.6667, 0.386], ["Si", 0.8333, 0.1667, 0.386], ["C", 0.1667, 0.6667, 0.372], ["C", 0.3333, 0.0, 0.372], ["C", 0.1667, 0.1667, 0.372], ["C", 0.3333, 0.5, 0.372], ["C", 0.5, 0.8333, 0.372], ["C", 0.5, 0.3333, 0.372], ["C", 0.6667, 0.6667, 0.372], ["C", 0.8333, 0.0, 0.372], ["C", 0.6667, 0.1667, 0.372], ["C", 0.8333, 0.5, 0.372], ["C", 0.0, 0.8333, 0.372], ["C", 0.0, 0.3333, 0.372], ["H", 0.1667, 0.6667, 0.3481], ["H", 0.3333, 0.0, 0.3481], ["H", 0.1667, 0.1667, 0.3481], ["H", 0.3333, 0.5, 0.3481], ["H", 0.5, 0.8333, 0.3481], ["H", 0.5, 0.3333, 0.3481], ["H", 0.6667, 0.6667, 0.3481], ["H", 0.8333, 0.0, 0.3481], ["H", 0.6667, 0.1667, 0.3481], ["H", 0.8333, 0.5, 0.3481], ["H", 0.0, 0.8333, 0.3481], ["H", 0.0, 0.3333, 0.3481], ["Si", 0.995, 0.499, 0.0003], ["Si", 0.1627, 0.8279, 0.0015], ["Si", 0.0044, 0.9991, 0.9993], ["Si", 0.1636, 0.334, 0.0011], ["Si", 0.3343, 0.667, 0.0025], ["Si", 0.3323, 0.1634, 0.9998], ["Si", 0.4954, 0.4907, 0.9974], ["Si", 0.664, 0.8296, 0.9972], ["Si", 0.4979, 0.9983, 0.9999], ["Si", 0.6675, 0.3304, 0.0003], ["Si", 0.8297, 0.6661, 0.9998], ["Si", 0.833, 0.164, 0.9998], ["C", 0.1649, 0.6635, 0.0145], ["C", 0.3299, 0.9971, 0.0137], ["C", 0.1676, 0.1682, 0.0133], ["C", 0.3331, 0.4984, 0.0136], ["C", 0.5001, 0.8327, 0.0143], ["C", 0.4989, 0.3287, 0.0133], ["C", 0.6612, 0.6616, 0.0123], ["C", 0.8347, 0.9969, 0.0123], ["C", 0.6655, 0.1629, 0.0142], ["C", 0.8312, 0.5004, 0.0143], ["C", 0.9984, 0.8316, 0.0146], ["C", 0.9977, 0.3328, 0.0144], ["Si", 0.1659, 0.6659, 0.0565], ["Si", 0.3329, 0.9997, 0.056], ["Si", 0.1667, 0.167, 0.0559], ["Si", 0.3339, 0.4998, 0.056], ["Si", 0.5007, 0.8334, 0.0561], ["Si", 0.4999, 0.3326, 0.0557], ["Si", 0.6652, 0.6654, 0.055], ["Si", 0.8334, 0.999, 0.0552], ["Si", 0.6663, 0.1656, 0.0559], ["Si", 0.8329, 0.5001, 0.0561], ["Si", 0.9992, 0.8331, 0.0562], ["Si", 0.9993, 0.3333, 0.0562], ["C", 0.1667, 0.5, 0.07], ["C", 0.3333, 0.8333, 0.07], ["C", 0.1667, 1.0, 0.07], ["C", 0.3333, 0.3333, 0.07], ["C", 0.5, 0.6667, 0.07], ["C", 0.5, 0.1667, 0.07], ["C", 0.6667, 0.5, 0.07], ["C", 0.8333, 0.8333, 0.07], ["C", 0.6667, 1.0, 0.07], ["C", 0.8333, 0.3333, 0.07], ["C", 0.0, 0.6667, 0.07], ["C", 0.0, 0.1667, 0.07], ["Si", 0.1667, 0.5, 0.1121], ["Si", 0.3333, 0.8333, 0.1121], ["Si", 0.1667, 1.0, 0.1121], ["Si", 0.3333, 0.3333, 0.1121], ["Si", 0.5, 0.6667, 0.1121], ["Si", 0.5, 0.1667, 0.1121], ["Si", 0.6667, 0.5, 0.1121], ["Si", 0.8333, 0.8333, 0.1121], ["Si", 0.6667, 1.0, 0.1121], ["Si", 0.8333, 0.3333, 0.1121], ["Si", 0.0, 0.6667, 0.1121], ["Si", 0.0, 0.1667, 0.1121], ["C", 0.1667, 0.6667, 0.1262], ["C", 0.3333, 0.0, 0.1262], ["C", 0.1667, 0.1667, 0.1262], ["C", 0.3333, 0.5, 0.1262], ["C", 0.5, 0.8333, 0.1262], ["C", 0.5, 0.3333, 0.1262], ["C", 0.6667, 0.6667, 0.1262], ["C", 0.8333, 0.0, 0.1262], ["C", 0.6667, 0.1667, 0.1262], ["C", 0.8333, 0.5, 0.1262], ["C", 0.0, 0.8333, 0.1262], ["C", 0.0, 0.3333, 0.1262], ["Si", 0.1667, 0.6667, 0.1682], ["Si", 0.3333, 0.0, 0.1682], ["Si", 0.1667, 0.1667, 0.1682], ["Si", 0.3333, 0.5, 0.1682], ["Si", 0.5, 0.8333, 0.1682], ["Si", 0.5, 0.3333, 0.1682], ["Si", 0.6667, 0.6667, 0.1682], ["Si", 0.8333, 0.0, 0.1682], ["Si", 0.6667, 0.1667, 0.1682], ["Si", 0.8333, 0.5, 0.1682], ["Si", 0.0, 0.8333, 0.1682], ["Si", 0.0, 0.3333, 0.1682], ["C", 1.0, 0.5, 0.1821], ["C", 0.1667, 0.8333, 0.1821], ["C", 0.0, 0.0, 0.1821], ["C", 0.1667, 0.3333, 0.1821], ["C", 0.3333, 0.6667, 0.1821], ["C", 0.3333, 0.1667, 0.1821], ["C", 0.5, 0.5, 0.1821], ["C", 0.6667, 0.8333, 0.1821], ["C", 0.5, 1.0, 0.1821], ["C", 0.6667, 0.3333, 0.1821], ["C", 0.8333, 0.6667, 0.1821], ["C", 0.8333, 0.1667, 0.1821], ["Si", 1.0, 0.5, 0.2243], ["Si", 0.1667, 0.8333, 0.2243], ["Si", 0.0, 0.0, 0.2243], ["Si", 0.1667, 0.3333, 0.2243], ["Si", 0.3333, 0.6667, 0.2243], ["Si", 0.3333, 0.1667, 0.2243], ["Si", 0.5, 0.5, 0.2243], ["Si", 0.6667, 0.8333, 0.2243], ["Si", 0.5, 1.0, 0.2243], ["Si", 0.6667, 0.3333, 0.2243], ["Si", 0.8333, 0.6667, 0.2243], ["Si", 0.8333, 0.1667, 0.2243], ["C", 0.1667, 0.6667, 0.2383], ["C", 0.3333, 0.0, 0.2383], ["C", 0.1667, 0.1667, 0.2383], ["C", 0.3333, 0.5, 0.2383], ["C", 0.5, 0.8333, 0.2383], ["C", 0.5, 0.3333, 0.2383], ["C", 0.6667, 0.6667, 0.2383], ["C", 0.8333, 0.0, 0.2383], ["C", 0.6667, 0.1667, 0.2383], ["C", 0.8333, 0.5, 0.2383], ["C", 0.0, 0.8333, 0.2383], ["C", 0.0, 0.3333, 0.2383], ["H", 0.1667, 0.6667, 0.2622], ["H", 0.3333, 0.0, 0.2622], ["H", 0.1667, 0.1667, 0.2622], ["H", 0.3333, 0.5, 0.2622], ["H", 0.5, 0.8333, 0.2622], ["H", 0.5, 0.3333, 0.2622], ["H", 0.6667, 0.6667, 0.2622], ["H", 0.8333, 0.0, 0.2622], ["H", 0.6667, 0.1667, 0.2622], ["H", 0.8333, 0.5, 0.2622], ["H", 0.0, 0.8333, 0.2622], ["H", 0.0, 0.3333, 0.2622], ["Al", 0.6585, 0.4036, 0.8245], ["O", 0.2852, 0.3495, 0.7611], ["O", 0.4904, 0.8345, 0.7055], ["Al", 0.1139, 0.8697, 0.8821], ["O", 0.5031, 0.6612, 0.7529], ["O", 0.6597, 0.8444, 0.6474], ["N", 0.0106, 0.3729, 0.7954], ["O", 0.485, 0.0061, 0.6466], ["O", 0.7108, 0.9293, 0.8924], ["Al", 0.4817, 0.1695, 0.6634], ["O", 0.5411, 0.3017, 0.9131], ["O", 0.1705, 0.3239, 0.8551], ["Al", 0.0018, 0.3129, 0.8356], ["Al", 0.3144, 0.8446, 0.8287], ["Al", 0.5297, 0.7308, 0.6731], ["Al", 0.8285, 0.3525, 0.7914], ["O", 0.9009, 0.5585, 0.91], ["N", 0.8276, 0.6531, 0.6497], ["O", 0.6295, 0.1585, 0.7118], ["Al", 0.2263, 0.5019, 0.8719], ["Al", 0.6388, 0.0769, 0.8366], ["Al", 0.2371, 0.1622, 0.7663], ["Al", 0.6272, 0.0041, 0.7262], ["N", 0.9451, 0.7201, 0.8597], ["N", 0.8329, 0.1475, 0.845], ["O", 0.6815, 0.3292, 0.9646], ["Al", 0.3413, 0.8593, 0.6733], ["O", 0.0223, 0.8359, 0.9183], ["O", 0.1713, 0.8472, 0.6463], ["O", 0.4707, 0.4545, 0.9618], ["O", 0.7978, 0.7264, 0.7615], ["N", 0.6382, 0.2154, 0.8076], ["N", 0.0089, 0.5239, 0.6506], ["Al", 0.4922, 0.836, 0.9488], ["N", 0.5365, 0.4348, 0.8007], ["O", 0.1672, 0.0418, 0.8627], ["N", 0.3473, 0.684, 0.6533], ["Al", 0.4009, 0.9401, 0.8922], ["O", 0.2556, 0.8354, 0.866], ["Al", 0.1685, 0.0031, 0.6752], ["O", 0.5479, 0.0901, 0.8722], ["N", 0.8078, 0.2701, 0.9052], ["O", 0.0197, 0.0122, 0.6458], ["O", 0.4848, 0.982, 0.9639], ["O", 0.2712, 0.2738, 0.9128], ["O", 0.5845, 0.4845, 0.7448], ["O", 0.0592, 0.0739, 0.7525], ["Al", 0.3455, 0.3894, 0.7992], ["O", 0.2407, 0.6412, 0.7547], ["Al", 0.1807, 0.5525, 0.791], ["Al", 0.6523, 0.5199, 0.6665], ["N", 0.0484, 0.4402, 0.7069], ["Al", 0.5671, 0.7511, 0.8909], ["N", 0.3429, 0.0203, 0.6903], ["Y", 0.8394, 0.8884, 0.929], ["N", 0.6777, 0.7381, 0.8139], ["O", 0.2821, 0.9789, 0.9116], ["Y", 0.1093, 0.2837, 0.7257], ["Al", 0.0099, 0.1541, 0.6646], ["O", 0.1603, 0.3557, 0.9637], ["O", 0.0196, 0.8443, 0.6911], ["N", 0.5006, 0.8875, 0.8244], ["Al", 0.1052, 0.6092, 0.7265], ["Al", 0.816, 0.3129, 0.9463], ["O", 0.3264, 0.4494, 0.7008], ["O", 0.6847, 0.6747, 0.8972], ["Al", 0.8314, 0.1163, 0.8862], ["O", 0.0319, 0.002, 0.9627], ["Y", 0.8654, 0.9705, 0.7855], ["Al", 0.4901, 0.5365, 0.7219], ["Al", 0.0047, 0.6091, 0.8361], ["Al", 0.1648, 0.5489, 0.6734], ["Al", 0.8554, 0.7506, 0.8261], ["N", 0.414, 0.1631, 0.7575], ["N", 0.1478, 0.4629, 0.9108], ["O", 0.186, 0.7136, 0.6935], ["O", 0.1684, 0.6866, 0.813], ["O", 0.148, 0.817, 0.9643], ["N", 0.9955, 0.5061, 0.9608], ["Al", 0.1711, 0.5247, 0.9488], ["Al", 0.6422, 0.2673, 0.8897], ["O", 0.8682, 0.1773, 0.6452], ["O", 0.3303, 0.6711, 0.9643], ["N", 0.6567, 0.3323, 0.6511], ["N", 0.6519, 0.8307, 0.9595], ["O", 0.3222, 0.1489, 0.9621], ["Al", 0.4687, 0.0622, 0.7852], ["Al", 0.6172, 0.6233, 0.7779], ["O", 0.7558, 0.3968, 0.7599], ["O", 0.474, 0.3039, 0.693], ["N", 0.0469, 0.4855, 0.8573], ["O", 0.4227, 0.6358, 0.8649], ["Al", 0.5024, 0.715, 0.8267], ["N", 0.9927, 0.1257, 0.904], ["Al", 0.1545, 0.1825, 0.8802], ["O", 0.3295, 0.1737, 0.6446], ["Al", 0.1158, 0.2788, 0.9271], ["O", 0.482, 0.4747, 0.6467], ["O", 0.6936, 0.4208, 0.8637], ["O", 0.1685, 0.327, 0.6476], ["Al", 0.7895, 0.5969, 0.8847], ["O", 0.3381, 0.5525, 0.8079], ["O", 0.9969, 0.6603, 0.7431], ["Al", 0.0063, 0.7005, 0.6658], ["Al", 0.1721, 0.0277, 0.8229], ["Al", 0.4232, 0.3088, 0.937], ["O", 0.4936, 0.9466, 0.7576], ["Y", 0.8376, 0.303, 0.6818], ["Al", 0.567, 0.3462, 0.767], ["O", 0.75, 0.9607, 0.7414], ["N", 0.9977, 0.9082, 0.8089], ["O", 0.9139, 0.1401, 0.6974], ["O", 0.169, 0.1672, 0.6885], ["Al", 0.4531, 0.1538, 0.7178], ["Al", 0.9711, 0.4456, 0.8953], ["Al", 0.4224, 0.7638, 0.7451], ["Y", 0.839, 0.837, 0.7157], ["Al", 0.8584, 0.5971, 0.767], ["O", 0.8412, 0.6791, 0.9634], ["Al", 0.3304, 0.328, 0.6723], ["Al", 0.9764, 0.6681, 0.9434], ["N", 0.8482, 0.5432, 0.8088], ["Al", 0.1792, 0.976, 0.9433], ["O", 0.2398, 0.1983, 0.8062], ["O", 0.4485, 0.8161, 0.9101], ["O", 0.8443, 0.1817, 0.9636], ["O", 0.3146, 0.9919, 0.8105], ["N", 0.6256, 0.65, 0.6938]]}, "definitions": "The barrier for holes is the channel's valence edge less the insulator's, and that for electrons is the insulator's conduction edge less the channel's. By our own rule, the glass's valence edge passes over one filled level for every 20 anions, which in oxides usually puts it 0.2 to 0.7 eV under the highest, and with nitrogen can put it further. Its conduction edge passes over up to as many empty levels that are spread over fewer than ten atoms.", "run_times": ["r²SCAN and HSE06 on the channel's crystal (8 atoms): 8 s on 16 vCPUs (Intel Xeon).", "melt, quench and vibrations of the glass with PET-MAD, 6 runs (129 atoms): 2,874 to 3,002 s each on 4 vCPUs (AMD EPYC).", "r²SCAN relaxation of the glass in the DFT code, 6 runs (129 atoms): 122 to 283 s each on 16 vCPUs (AMD EPYC).", "levels of the glass in the DFT code, once with HSE06 and twice with dielectric-dependent PBE0, 6 runs (129 atoms): 175 to 355 s each on 16 vCPUs (AMD EPYC).", "melt and quench of the insulator on the channel with PET-MAD, 10 runs (296 atoms): 1,371 to 2,612 s each on 16 vCPUs (AMD EPYC).", "r²SCAN relaxation of the stack in the DFT code, 10 runs (392 atoms): 145 to 282 s each on 16 vCPUs (AMD EPYC)."]}